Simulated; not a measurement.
{"material": "amorphous Sr₀.₅Ta₀.₅O₁.₀₇N₀.₄₆ on 4H-SiC", "family": "amorphous insulators on GaN and silicon carbide", "design": {"channel": "4H-SiC", "host": "Ta", "guest": "Sr", "share": 0.5, "nitrogen": 0.3}, "what": "one periodic stack of amorphous Sr₀.₅Ta₀.₅O₁.₀₇N₀.₄₆ and 4H-SiC(0001), with two interfaces", "formula": "Sr19Ta19C120H24N21O47Si120", "method": "Quenched from the melt with the learned potential PET-MAD, and partly relaxed in r²SCAN with the channel's inner planes held. The barriers use this stack's line-up, HSE06 edges for the channel, and dielectric-dependent PBE0 edges for the vibrating glass. The channel is two mirrored halves, whose backs are capped with hydrogen and face each other across a gap.", "check_against_measurements": {"summary": "Barriers for holes were compared with 18 photoemission values from three groups, mostly of simple oxides on GaN. A change of insulator within one group's values was 0.63 eV off, against 1.03 eV for predicting no change, but among the metal oxides alone it was hardly better than predicting no change. Barriers for electrons failed the same check (1.6 eV off, no better than no change), and oxynitrides, the interface's own dipole and the other properties are unchecked.", "properties": {"barrier for holes": {"bar": "missed, with an error in a change of 0.63 eV, where 0.5 was allowed and predicting no change gives 1.03", "least_change_taken_as_resolved": "0.65 eV"}}, "failed": {"barrier for electrons": "an error in a change of 1.63 eV, against a bar of 0.50 and 1.60 for predicting no change"}}, "known_limit": "Against 12 measured cases on GaN and SiC, ten of this method's conduction edges were within about 0.8 eV, as often high as low. MgO's was about 3 eV too low, and that of an oxide of Al and Ti 1.5 eV too high. So a change in the barrier for electrons between insulators was no better than predicting none.", "caveats": ["By our own rule, a cell is partly crystallised if its cations' strongest Bragg peak is over half a perfect crystal's. Glassy ones have 0.15 to 0.4 of it, and some lie between.", "The hybrid's gaps of these glasses can miss those of real films by about 2 eV either way. Silica's is 9.9 eV against a measured 8.9 (Afanas'ev and Stesmans, 2000), and MgO's barriers on GaN are 2.3 eV for holes and 0.1 for electrons, against a measured 1.2 and 2.8 (Supardan and colleagues, 2019)."], "quench_ps": 13.8, "partly_crystallised": false, "strongest_bragg_peak_of_the_cations": 0.194, "barriers_ev": {"electrons": 0.259, "holes": 1.283}, "r2scan_gap_at_one_k_point_ev": 1.007, "largest_force_left_ev_angstrom": 0.743, "structure_from_learned_potential": {"lattice_angstrom": [[9.228, 5.328, 0.0], [-9.228, 5.328, 0.0], [0.0, 0.0, 48.218]], "sites_fractional": [["Si", 0.9979, 0.4987, 0.568], ["Si", 0.168, 0.8336, 0.5613], ["Si", 0.0066, 0.006, 0.5698], ["Si", 0.1698, 0.3316, 0.569], ["Si", 0.3327, 0.6644, 0.5706], ["Si", 0.3368, 0.173, 0.5697], ["Si", 0.5017, 0.5059, 0.5676], ["Si", 0.6733, 0.8349, 0.5708], ["Si", 0.5049, 0.9997, 0.5686], ["Si", 0.6667, 0.3327, 0.5678], ["Si", 0.8318, 0.6631, 0.5679], ["Si", 0.8359, 0.1652, 0.5706], ["C", 0.1668, 0.6658, 0.5554], ["C", 0.3361, 0.0019, 0.5565], ["C", 0.1699, 0.1666, 0.555], ["C", 0.3322, 0.5009, 0.5553], ["C", 0.5017, 0.8313, 0.5568], ["C", 0.5017, 0.3353, 0.5548], ["C", 0.671, 0.6701, 0.555], ["C", 0.8382, 0.001, 0.5563], ["C", 0.6685, 0.1663, 0.5553], ["C", 0.8335, 0.4991, 0.5546], ["C", 0.0002, 0.8341, 0.5561], ["C", 0.0017, 0.3336, 0.5562], ["Si", 0.1669, 0.6657, 0.5156], ["Si", 0.3346, 0.0014, 0.5159], ["Si", 0.1672, 0.1672, 0.5163], ["Si", 0.3331, 0.5002, 0.5165], ["Si", 0.501, 0.8327, 0.5171], ["Si", 0.5, 0.3337, 0.5162], ["Si", 0.6672, 0.6673, 0.5163], ["Si", 0.8341, 0.0005, 0.517], ["Si", 0.6675, 0.1665, 0.5164], ["Si", 0.8324, 0.4991, 0.5158], ["Si", 0.9991, 0.8337, 0.5157], ["Si", 0.9998, 0.3327, 0.5168], ["C", 0.1667, 0.5, 0.5032], ["C", 0.3333, 0.8333, 0.5032], ["C", 0.1667, 1.0, 0.5032], ["C", 0.3333, 0.3333, 0.5032], ["C", 0.5, 0.6667, 0.5032], ["C", 0.5, 0.1667, 0.5032], ["C", 0.6667, 0.5, 0.5032], ["C", 0.8333, 0.8333, 0.5032], ["C", 0.6667, 1.0, 0.5032], ["C", 0.8333, 0.3333, 0.5032], ["C", 0.0, 0.6667, 0.5032], ["C", 0.0, 0.1667, 0.5032], ["Si", 0.1667, 0.5, 0.4639], ["Si", 0.3333, 0.8333, 0.4639], ["Si", 0.1667, 1.0, 0.4639], ["Si", 0.3333, 0.3333, 0.4639], ["Si", 0.5, 0.6667, 0.4639], ["Si", 0.5, 0.1667, 0.4639], ["Si", 0.6667, 0.5, 0.4639], ["Si", 0.8333, 0.8333, 0.4639], ["Si", 0.6667, 1.0, 0.4639], ["Si", 0.8333, 0.3333, 0.4639], ["Si", 0.0, 0.6667, 0.4639], ["Si", 0.0, 0.1667, 0.4639], ["C", 0.1667, 0.6667, 0.4508], ["C", 0.3333, 0.0, 0.4508], ["C", 0.1667, 0.1667, 0.4508], ["C", 0.3333, 0.5, 0.4508], ["C", 0.5, 0.8333, 0.4508], ["C", 0.5, 0.3333, 0.4508], ["C", 0.6667, 0.6667, 0.4508], ["C", 0.8333, 0.0, 0.4508], ["C", 0.6667, 0.1667, 0.4508], ["C", 0.8333, 0.5, 0.4508], ["C", 0.0, 0.8333, 0.4508], ["C", 0.0, 0.3333, 0.4508], ["Si", 0.1667, 0.6667, 0.4117], ["Si", 0.3333, 0.0, 0.4117], ["Si", 0.1667, 0.1667, 0.4117], ["Si", 0.3333, 0.5, 0.4117], ["Si", 0.5, 0.8333, 0.4117], ["Si", 0.5, 0.3333, 0.4117], ["Si", 0.6667, 0.6667, 0.4117], ["Si", 0.8333, 0.0, 0.4117], ["Si", 0.6667, 0.1667, 0.4117], ["Si", 0.8333, 0.5, 0.4117], ["Si", 0.0, 0.8333, 0.4117], ["Si", 0.0, 0.3333, 0.4117], ["C", 1.0, 0.5, 0.3987], ["C", 0.1667, 0.8333, 0.3987], ["C", 0.0, 0.0, 0.3987], ["C", 0.1667, 0.3333, 0.3987], ["C", 0.3333, 0.6667, 0.3987], ["C", 0.3333, 0.1667, 0.3987], ["C", 0.5, 0.5, 0.3987], ["C", 0.6667, 0.8333, 0.3987], ["C", 0.5, 1.0, 0.3987], ["C", 0.6667, 0.3333, 0.3987], ["C", 0.8333, 0.6667, 0.3987], ["C", 0.8333, 0.1667, 0.3987], ["Si", 1.0, 0.5, 0.3595], ["Si", 0.1667, 0.8333, 0.3595], ["Si", 0.0, 0.0, 0.3595], ["Si", 0.1667, 0.3333, 0.3595], ["Si", 0.3333, 0.6667, 0.3595], ["Si", 0.3333, 0.1667, 0.3595], ["Si", 0.5, 0.5, 0.3595], ["Si", 0.6667, 0.8333, 0.3595], ["Si", 0.5, 1.0, 0.3595], ["Si", 0.6667, 0.3333, 0.3595], ["Si", 0.8333, 0.6667, 0.3595], ["Si", 0.8333, 0.1667, 0.3595], ["C", 0.1667, 0.6667, 0.3464], ["C", 0.3333, 0.0, 0.3464], ["C", 0.1667, 0.1667, 0.3464], ["C", 0.3333, 0.5, 0.3464], ["C", 0.5, 0.8333, 0.3464], ["C", 0.5, 0.3333, 0.3464], ["C", 0.6667, 0.6667, 0.3464], ["C", 0.8333, 0.0, 0.3464], ["C", 0.6667, 0.1667, 0.3464], ["C", 0.8333, 0.5, 0.3464], ["C", 0.0, 0.8333, 0.3464], ["C", 0.0, 0.3333, 0.3464], ["H", 0.1667, 0.6667, 0.3242], ["H", 0.3333, 0.0, 0.3242], ["H", 0.1667, 0.1667, 0.3242], ["H", 0.3333, 0.5, 0.3242], ["H", 0.5, 0.8333, 0.3242], ["H", 0.5, 0.3333, 0.3242], ["H", 0.6667, 0.6667, 0.3242], ["H", 0.8333, 0.0, 0.3242], ["H", 0.6667, 0.1667, 0.3242], ["H", 0.8333, 0.5, 0.3242], ["H", 0.0, 0.8333, 0.3242], ["H", 0.0, 0.3333, 0.3242], ["Si", 0.0003, 0.5005, 0.9993], ["Si", 0.1685, 0.8369, 0.9992], ["Si", 0.0023, 0.0032, 0.0004], ["Si", 0.164, 0.3365, 0.9994], ["Si", 0.331, 0.6667, 0.9983], ["Si", 0.3318, 0.1727, 0.0003], ["Si", 0.4974, 0.5015, 0.9988], ["Si", 0.6682, 0.8346, 0.0065], ["Si", 0.4985, 0.0034, 1.0], ["Si", 0.6675, 0.3339, 0.9986], ["Si", 0.8452, 0.6716, 0.9977], ["Si", 0.8309, 0.1673, 0.9993], ["C", 0.1665, 0.6689, 0.0126], ["C", 0.3324, 0.004, 0.0128], ["C", 0.1656, 0.1706, 0.0135], ["C", 0.3325, 0.5023, 0.013], ["C", 0.4992, 0.8339, 0.0128], ["C", 0.5022, 0.3367, 0.0125], ["C", 0.6714, 0.6672, 0.0115], ["C", 0.8348, 0.0025, 0.0137], ["C", 0.6661, 0.1684, 0.013], ["C", 0.8339, 0.5015, 0.012], ["C", 0.0025, 0.8369, 0.0129], ["C", 0.9978, 0.3341, 0.0131], ["Si", 0.1664, 0.6666, 0.0517], ["Si", 0.3329, 0.0009, 0.052], ["Si", 0.1668, 0.1676, 0.0523], ["Si", 0.3325, 0.5, 0.0518], ["Si", 0.499, 0.8331, 0.0526], ["Si", 0.5004, 0.3337, 0.0518], ["Si", 0.6677, 0.6657, 0.0522], ["Si", 0.8342, 0.0012, 0.053], ["Si", 0.6668, 0.1678, 0.052], ["Si", 0.8336, 0.5002, 0.0516], ["Si", 0.0007, 0.8336, 0.052], ["Si", 0.9997, 0.3339, 0.052], ["C", 0.1667, 0.5, 0.0652], ["C", 0.3333, 0.8333, 0.0652], ["C", 0.1667, 1.0, 0.0652], ["C", 0.3333, 0.3333, 0.0652], ["C", 0.5, 0.6667, 0.0652], ["C", 0.5, 0.1667, 0.0652], ["C", 0.6667, 0.5, 0.0652], ["C", 0.8333, 0.8333, 0.0652], ["C", 0.6667, 1.0, 0.0652], ["C", 0.8333, 0.3333, 0.0652], ["C", 0.0, 0.6667, 0.0652], ["C", 0.0, 0.1667, 0.0652], ["Si", 0.1667, 0.5, 0.1044], ["Si", 0.3333, 0.8333, 0.1044], ["Si", 0.1667, 1.0, 0.1044], ["Si", 0.3333, 0.3333, 0.1044], ["Si", 0.5, 0.6667, 0.1044], ["Si", 0.5, 0.1667, 0.1044], ["Si", 0.6667, 0.5, 0.1044], ["Si", 0.8333, 0.8333, 0.1044], ["Si", 0.6667, 1.0, 0.1044], ["Si", 0.8333, 0.3333, 0.1044], ["Si", 0.0, 0.6667, 0.1044], ["Si", 0.0, 0.1667, 0.1044], ["C", 0.1667, 0.6667, 0.1175], ["C", 0.3333, 0.0, 0.1175], ["C", 0.1667, 0.1667, 0.1175], ["C", 0.3333, 0.5, 0.1175], ["C", 0.5, 0.8333, 0.1175], ["C", 0.5, 0.3333, 0.1175], ["C", 0.6667, 0.6667, 0.1175], ["C", 0.8333, 0.0, 0.1175], ["C", 0.6667, 0.1667, 0.1175], ["C", 0.8333, 0.5, 0.1175], ["C", 0.0, 0.8333, 0.1175], ["C", 0.0, 0.3333, 0.1175], ["Si", 0.1667, 0.6667, 0.1567], ["Si", 0.3333, 0.0, 0.1567], ["Si", 0.1667, 0.1667, 0.1567], ["Si", 0.3333, 0.5, 0.1567], ["Si", 0.5, 0.8333, 0.1567], ["Si", 0.5, 0.3333, 0.1567], ["Si", 0.6667, 0.6667, 0.1567], ["Si", 0.8333, 0.0, 0.1567], ["Si", 0.6667, 0.1667, 0.1567], ["Si", 0.8333, 0.5, 0.1567], ["Si", 0.0, 0.8333, 0.1567], ["Si", 0.0, 0.3333, 0.1567], ["C", 1.0, 0.5, 0.1696], ["C", 0.1667, 0.8333, 0.1696], ["C", 0.0, 0.0, 0.1696], ["C", 0.1667, 0.3333, 0.1696], ["C", 0.3333, 0.6667, 0.1696], ["C", 0.3333, 0.1667, 0.1696], ["C", 0.5, 0.5, 0.1696], ["C", 0.6667, 0.8333, 0.1696], ["C", 0.5, 1.0, 0.1696], ["C", 0.6667, 0.3333, 0.1696], ["C", 0.8333, 0.6667, 0.1696], ["C", 0.8333, 0.1667, 0.1696], ["Si", 1.0, 0.5, 0.2089], ["Si", 0.1667, 0.8333, 0.2089], ["Si", 0.0, 0.0, 0.2089], ["Si", 0.1667, 0.3333, 0.2089], ["Si", 0.3333, 0.6667, 0.2089], ["Si", 0.3333, 0.1667, 0.2089], ["Si", 0.5, 0.5, 0.2089], ["Si", 0.6667, 0.8333, 0.2089], ["Si", 0.5, 1.0, 0.2089], ["Si", 0.6667, 0.3333, 0.2089], ["Si", 0.8333, 0.6667, 0.2089], ["Si", 0.8333, 0.1667, 0.2089], ["C", 0.1667, 0.6667, 0.222], ["C", 0.3333, 0.0, 0.222], ["C", 0.1667, 0.1667, 0.222], ["C", 0.3333, 0.5, 0.222], ["C", 0.5, 0.8333, 0.222], ["C", 0.5, 0.3333, 0.222], ["C", 0.6667, 0.6667, 0.222], ["C", 0.8333, 0.0, 0.222], ["C", 0.6667, 0.1667, 0.222], ["C", 0.8333, 0.5, 0.222], ["C", 0.0, 0.8333, 0.222], ["C", 0.0, 0.3333, 0.222], ["H", 0.1667, 0.6667, 0.2441], ["H", 0.3333, 0.0, 0.2441], ["H", 0.1667, 0.1667, 0.2441], ["H", 0.3333, 0.5, 0.2441], ["H", 0.5, 0.8333, 0.2441], ["H", 0.5, 0.3333, 0.2441], ["H", 0.6667, 0.6667, 0.2441], ["H", 0.8333, 0.0, 0.2441], ["H", 0.6667, 0.1667, 0.2441], ["H", 0.8333, 0.5, 0.2441], ["H", 0.0, 0.8333, 0.2441], ["H", 0.0, 0.3333, 0.2441], ["O", 0.5693, 0.1613, 0.7914], ["Sr", 0.861, 0.6774, 0.784], ["Sr", 0.2547, 0.7943, 0.8735], ["O", 0.673, 0.3296, 0.9642], ["Ta", 0.953, 0.1961, 0.81], ["O", 0.6841, 0.8348, 0.6041], ["O", 0.6324, 0.8535, 0.7992], ["O", 0.6024, 0.6843, 0.6665], ["N", 0.6352, 0.2833, 0.7343], ["Ta", 0.9832, 0.1477, 0.9405], ["N", 0.3387, 0.23, 0.7509], ["O", 0.1645, 0.8391, 0.9655], ["N", 0.6673, 0.3371, 0.604], ["O", 0.6131, 0.5194, 0.7658], ["Ta", 0.6397, 0.1325, 0.7544], ["Ta", 0.1747, 0.5257, 0.9406], ["O", 0.9911, 0.331, 0.722], ["Sr", 0.8466, 0.1497, 0.6813], ["O", 0.9006, 0.725, 0.9074], ["N", 0.6059, 0.079, 0.659], ["N", 0.8238, 0.1559, 0.6056], ["Sr", 0.3251, 0.3755, 0.8745], ["O", 0.4505, 0.3372, 0.913], ["Sr", 0.8572, 0.825, 0.6374], ["Ta", 0.4539, 0.51, 0.6793], ["O", 0.6679, 0.4694, 0.6484], ["O", 0.9966, 0.0129, 0.9669], ["O", 0.2348, 0.0408, 0.7949], ["O", 0.0414, 0.1928, 0.6524], ["Sr", 0.8474, 0.5658, 0.8615], ["O", 0.8531, 0.3576, 0.6494], ["Ta", 0.7207, 0.844, 0.8318], ["O", 0.1695, 0.0173, 0.6544], ["O", 0.7607, 0.6946, 0.8304], ["O", 0.9436, 0.6469, 0.6555], ["Ta", 0.0509, 0.7425, 0.9317], ["Sr", 0.0212, 0.9663, 0.8886], ["N", 0.3576, 0.3384, 0.6525], ["O", 0.6333, 0.3517, 0.8361], ["N", 0.9196, 0.0181, 0.8354], ["O", 0.4307, 0.5191, 0.8286], ["Sr", 0.577, 0.7739, 0.7521], ["Sr", 0.3562, 0.896, 0.7945], ["N", 0.8366, 0.2408, 0.8359], ["Sr", 0.4966, 0.8023, 0.6352], ["O", 0.3248, 0.1899, 0.9666], ["Sr", 0.783, 0.4477, 0.6913], ["Ta", 0.2979, 0.5552, 0.8111], ["O", 0.2849, 0.6988, 0.8305], ["O", 0.8504, 0.9967, 0.9167], ["O", 0.4728, 0.9482, 0.7508], ["Ta", 0.3352, 0.351, 0.942], ["Ta", 0.848, 0.5121, 0.6279], ["O", 0.31, 0.6577, 0.6037], ["Sr", 0.1326, 0.4498, 0.636], ["Sr", 0.6837, 0.5379, 0.9314], ["N", 0.3206, 0.6641, 0.9632], ["Ta", 0.934, 0.1702, 0.7464], ["N", 0.749, 0.0453, 0.7328], ["Sr", 0.7828, 0.1085, 0.8787], ["Sr", 0.3998, 0.122, 0.6786], ["O", 0.9641, 0.2992, 0.9189], ["Sr", 0.4312, 0.305, 0.8063], ["Ta", 0.7476, 0.3119, 0.8122], ["O", 0.7977, 0.4256, 0.9092], ["O", 0.9921, 0.5101, 0.6019], ["O", 0.4921, 0.9959, 0.9672], ["N", 0.4857, 0.4958, 0.964], ["O", 0.5095, 0.0072, 0.6027], ["O", 0.2988, 0.484, 0.9169], ["N", 0.1341, 0.3657, 0.8145], ["N", 0.8288, 0.1561, 0.9644], ["Ta", 0.674, 0.1659, 0.6234], ["O", 0.0272, 0.009, 0.6037], ["O", 0.8885, 0.5039, 0.8064], ["Ta", 0.1729, 0.1592, 0.6321], ["O", 0.3014, 0.5523, 0.6779], ["O", 0.1837, 0.9071, 0.9109], ["O", 0.1667, 0.3134, 0.6022], ["O", 0.8704, 0.6787, 0.9643], ["Ta", 0.779, 0.281, 0.9342], ["Ta", 0.5136, 0.3809, 0.7376], ["N", 0.012, 0.0929, 0.78], ["N", 0.156, 0.3373, 0.9637], ["O", 0.0026, 0.4978, 0.9651], ["O", 0.0528, 0.1016, 0.7263], ["N", 0.8425, 0.2272, 0.7781], ["N", 0.3442, 0.1871, 0.6049], ["O", 0.0664, 0.8573, 0.7538], ["O", 0.2385, 0.1576, 0.8482], ["O", 0.5297, 0.3825, 0.6964], ["O", 0.6263, 0.8545, 0.8629], ["Sr", 0.4026, 0.0861, 0.9322], ["O", 0.1533, 0.1836, 0.9178], ["Ta", 0.1388, 0.0555, 0.757], ["Ta", 0.1069, 0.0079, 0.826], ["Ta", 0.4985, 0.3717, 0.6218], ["N", 0.5053, 0.5205, 0.6023], ["N", 0.1214, 0.632, 0.9139], ["O", 0.3325, 0.6246, 0.774], ["O", 0.4543, 0.5347, 0.721], ["Sr", 0.2266, 0.5288, 0.7271], ["Sr", 0.6125, 0.9016, 0.9419], ["N", 0.0848, 0.8461, 0.8437], ["O", 0.8432, 0.6583, 0.6018], ["N", 0.638, 0.1173, 0.9164]]}, "structure_after_r2scan": {"lattice_angstrom": [[9.228, 5.328, 0.0], [-9.228, 5.328, 0.0], [0.0, 0.0, 48.218]], "sites_fractional": [["Si", 0.9978, 0.4984, 0.5682], ["Si", 0.1677, 0.833, 0.5615], ["Si", 0.0059, 0.0043, 0.5695], ["Si", 0.1684, 0.3301, 0.569], ["Si", 0.3311, 0.6627, 0.5704], ["Si", 0.3354, 0.1715, 0.5693], ["Si", 0.5014, 0.5051, 0.5676], ["Si", 0.6721, 0.8337, 0.5704], ["Si", 0.5037, 0.9993, 0.5683], ["Si", 0.6664, 0.3323, 0.5677], ["Si", 0.8319, 0.6627, 0.5677], ["Si", 0.8353, 0.1643, 0.5705], ["C", 0.1662, 0.6652, 0.5554], ["C", 0.3355, 0.0013, 0.5562], ["C", 0.1687, 0.1657, 0.5549], ["C", 0.3316, 0.4995, 0.5553], ["C", 0.5007, 0.8307, 0.5568], ["C", 0.5014, 0.3347, 0.5548], ["C", 0.6705, 0.6692, 0.5549], ["C", 0.8375, 0.0002, 0.5562], ["C", 0.6681, 0.1658, 0.5552], ["C", 0.8335, 0.4987, 0.5547], ["C", 0.9999, 0.8333, 0.5559], ["C", 0.0014, 0.3333, 0.5564], ["Si", 0.1667, 0.6656, 0.5156], ["Si", 0.3342, 0.001, 0.5158], ["Si", 0.167, 0.167, 0.5163], ["Si", 0.333, 0.4999, 0.5165], ["Si", 0.5008, 0.8324, 0.5171], ["Si", 0.4999, 0.3337, 0.5162], ["Si", 0.6672, 0.6671, 0.5163], ["Si", 0.8342, 0.0005, 0.517], ["Si", 0.6675, 0.1664, 0.5164], ["Si", 0.8324, 0.4989, 0.5159], ["Si", 0.9991, 0.8335, 0.5156], ["Si", 0.9997, 0.3326, 0.5169], ["C", 0.1667, 0.5, 0.5032], ["C", 0.3333, 0.8333, 0.5032], ["C", 0.1667, 1.0, 0.5032], ["C", 0.3333, 0.3333, 0.5032], ["C", 0.5, 0.6667, 0.5032], ["C", 0.5, 0.1667, 0.5032], ["C", 0.6667, 0.5, 0.5032], ["C", 0.8333, 0.8333, 0.5032], ["C", 0.6667, 1.0, 0.5032], ["C", 0.8333, 0.3333, 0.5032], ["C", 0.0, 0.6667, 0.5032], ["C", 0.0, 0.1667, 0.5032], ["Si", 0.1667, 0.5, 0.4639], ["Si", 0.3333, 0.8333, 0.4639], ["Si", 0.1667, 1.0, 0.4639], ["Si", 0.3333, 0.3333, 0.4639], ["Si", 0.5, 0.6667, 0.4639], ["Si", 0.5, 0.1667, 0.4639], ["Si", 0.6667, 0.5, 0.4639], ["Si", 0.8333, 0.8333, 0.4639], ["Si", 0.6667, 1.0, 0.4639], ["Si", 0.8333, 0.3333, 0.4639], ["Si", 0.0, 0.6667, 0.4639], ["Si", 0.0, 0.1667, 0.4639], ["C", 0.1667, 0.6667, 0.4508], ["C", 0.3333, 0.0, 0.4508], ["C", 0.1667, 0.1667, 0.4508], ["C", 0.3333, 0.5, 0.4508], ["C", 0.5, 0.8333, 0.4508], ["C", 0.5, 0.3333, 0.4508], ["C", 0.6667, 0.6667, 0.4508], ["C", 0.8333, 0.0, 0.4508], ["C", 0.6667, 0.1667, 0.4508], ["C", 0.8333, 0.5, 0.4508], ["C", 0.0, 0.8333, 0.4508], ["C", 0.0, 0.3333, 0.4508], ["Si", 0.1667, 0.6667, 0.4117], ["Si", 0.3333, 0.0, 0.4117], ["Si", 0.1667, 0.1667, 0.4117], ["Si", 0.3333, 0.5, 0.4117], ["Si", 0.5, 0.8333, 0.4117], ["Si", 0.5, 0.3333, 0.4117], ["Si", 0.6667, 0.6667, 0.4117], ["Si", 0.8333, 0.0, 0.4117], ["Si", 0.6667, 0.1667, 0.4117], ["Si", 0.8333, 0.5, 0.4117], ["Si", 0.0, 0.8333, 0.4117], ["Si", 0.0, 0.3333, 0.4117], ["C", 1.0, 0.5, 0.3987], ["C", 0.1667, 0.8333, 0.3987], ["C", 0.0, 0.0, 0.3987], ["C", 0.1667, 0.3333, 0.3987], ["C", 0.3333, 0.6667, 0.3987], ["C", 0.3333, 0.1667, 0.3987], ["C", 0.5, 0.5, 0.3987], ["C", 0.6667, 0.8333, 0.3987], ["C", 0.5, 1.0, 0.3987], ["C", 0.6667, 0.3333, 0.3987], ["C", 0.8333, 0.6667, 0.3987], ["C", 0.8333, 0.1667, 0.3987], ["Si", 1.0, 0.5, 0.3595], ["Si", 0.1667, 0.8333, 0.3595], ["Si", 0.0, 0.0, 0.3595], ["Si", 0.1667, 0.3333, 0.3595], ["Si", 0.3333, 0.6667, 0.3595], ["Si", 0.3333, 0.1667, 0.3595], ["Si", 0.5, 0.5, 0.3595], ["Si", 0.6667, 0.8333, 0.3595], ["Si", 0.5, 1.0, 0.3595], ["Si", 0.6667, 0.3333, 0.3595], ["Si", 0.8333, 0.6667, 0.3595], ["Si", 0.8333, 0.1667, 0.3595], ["C", 0.1667, 0.6667, 0.3464], ["C", 0.3333, 0.0, 0.3464], ["C", 0.1667, 0.1667, 0.3464], ["C", 0.3333, 0.5, 0.3464], ["C", 0.5, 0.8333, 0.3464], ["C", 0.5, 0.3333, 0.3464], ["C", 0.6667, 0.6667, 0.3464], ["C", 0.8333, 0.0, 0.3464], ["C", 0.6667, 0.1667, 0.3464], ["C", 0.8333, 0.5, 0.3464], ["C", 0.0, 0.8333, 0.3464], ["C", 0.0, 0.3333, 0.3464], ["H", 0.1667, 0.6667, 0.3242], ["H", 0.3333, 0.0, 0.3242], ["H", 0.1667, 0.1667, 0.3242], ["H", 0.3333, 0.5, 0.3242], ["H", 0.5, 0.8333, 0.3242], ["H", 0.5, 0.3333, 0.3242], ["H", 0.6667, 0.6667, 0.3242], ["H", 0.8333, 0.0, 0.3242], ["H", 0.6667, 0.1667, 0.3242], ["H", 0.8333, 0.5, 0.3242], ["H", 0.0, 0.8333, 0.3242], ["H", 0.0, 0.3333, 0.3242], ["Si", 0.0001, 0.4996, 0.9993], ["Si", 0.1684, 0.8364, 0.9989], ["Si", 0.0015, 0.0011, 0.0003], ["Si", 0.1634, 0.334, 0.9994], ["Si", 0.3304, 0.6647, 0.9986], ["Si", 0.3319, 0.1714, 0.0006], ["Si", 0.4975, 0.5004, 0.999], ["Si", 0.6679, 0.8332, 0.0085], ["Si", 0.4986, 0.0028, 0.0], ["Si", 0.6673, 0.3327, 0.9987], ["Si", 0.8447, 0.6705, 0.9975], ["Si", 0.8306, 0.1662, 0.999], ["C", 0.1664, 0.6686, 0.0124], ["C", 0.3324, 0.0029, 0.0127], ["C", 0.165, 0.1685, 0.0134], ["C", 0.3323, 0.5006, 0.0129], ["C", 0.499, 0.8327, 0.0127], ["C", 0.5022, 0.3357, 0.0126], ["C", 0.6709, 0.6662, 0.0115], ["C", 0.8345, 0.0014, 0.0136], ["C", 0.6662, 0.1674, 0.0129], ["C", 0.8338, 0.5005, 0.0119], ["C", 0.0026, 0.8359, 0.0127], ["C", 0.9978, 0.333, 0.0129], ["Si", 0.1661, 0.6664, 0.0516], ["Si", 0.3328, 0.0009, 0.0519], ["Si", 0.1666, 0.1671, 0.0522], ["Si", 0.3321, 0.4993, 0.0518], ["Si", 0.4989, 0.8329, 0.0528], ["Si", 0.5002, 0.3333, 0.0517], ["Si", 0.6676, 0.6655, 0.0525], ["Si", 0.8343, 0.0012, 0.0531], ["Si", 0.6668, 0.1677, 0.0518], ["Si", 0.8338, 0.5, 0.0514], ["Si", 0.001, 0.8335, 0.0518], ["Si", 0.9995, 0.3336, 0.0518], ["C", 0.1667, 0.5, 0.0652], ["C", 0.3333, 0.8333, 0.0652], ["C", 0.1667, 1.0, 0.0652], ["C", 0.3333, 0.3333, 0.0652], ["C", 0.5, 0.6667, 0.0652], ["C", 0.5, 0.1667, 0.0652], ["C", 0.6667, 0.5, 0.0652], ["C", 0.8333, 0.8333, 0.0652], ["C", 0.6667, 1.0, 0.0652], ["C", 0.8333, 0.3333, 0.0652], ["C", 0.0, 0.6667, 0.0652], ["C", 0.0, 0.1667, 0.0652], ["Si", 0.1667, 0.5, 0.1044], ["Si", 0.3333, 0.8333, 0.1044], ["Si", 0.1667, 1.0, 0.1044], ["Si", 0.3333, 0.3333, 0.1044], ["Si", 0.5, 0.6667, 0.1044], ["Si", 0.5, 0.1667, 0.1044], ["Si", 0.6667, 0.5, 0.1044], ["Si", 0.8333, 0.8333, 0.1044], ["Si", 0.6667, 1.0, 0.1044], ["Si", 0.8333, 0.3333, 0.1044], ["Si", 0.0, 0.6667, 0.1044], ["Si", 0.0, 0.1667, 0.1044], ["C", 0.1667, 0.6667, 0.1175], ["C", 0.3333, 0.0, 0.1175], ["C", 0.1667, 0.1667, 0.1175], ["C", 0.3333, 0.5, 0.1175], ["C", 0.5, 0.8333, 0.1175], ["C", 0.5, 0.3333, 0.1175], ["C", 0.6667, 0.6667, 0.1175], ["C", 0.8333, 0.0, 0.1175], ["C", 0.6667, 0.1667, 0.1175], ["C", 0.8333, 0.5, 0.1175], ["C", 0.0, 0.8333, 0.1175], ["C", 0.0, 0.3333, 0.1175], ["Si", 0.1667, 0.6667, 0.1567], ["Si", 0.3333, 0.0, 0.1567], ["Si", 0.1667, 0.1667, 0.1567], ["Si", 0.3333, 0.5, 0.1567], ["Si", 0.5, 0.8333, 0.1567], ["Si", 0.5, 0.3333, 0.1567], ["Si", 0.6667, 0.6667, 0.1567], ["Si", 0.8333, 0.0, 0.1567], ["Si", 0.6667, 0.1667, 0.1567], ["Si", 0.8333, 0.5, 0.1567], ["Si", 0.0, 0.8333, 0.1567], ["Si", 0.0, 0.3333, 0.1567], ["C", 1.0, 0.5, 0.1696], ["C", 0.1667, 0.8333, 0.1696], ["C", 0.0, 0.0, 0.1696], ["C", 0.1667, 0.3333, 0.1696], ["C", 0.3333, 0.6667, 0.1696], ["C", 0.3333, 0.1667, 0.1696], ["C", 0.5, 0.5, 0.1696], ["C", 0.6667, 0.8333, 0.1696], ["C", 0.5, 1.0, 0.1696], ["C", 0.6667, 0.3333, 0.1696], ["C", 0.8333, 0.6667, 0.1696], ["C", 0.8333, 0.1667, 0.1696], ["Si", 1.0, 0.5, 0.2089], ["Si", 0.1667, 0.8333, 0.2089], ["Si", 0.0, 0.0, 0.2089], ["Si", 0.1667, 0.3333, 0.2089], ["Si", 0.3333, 0.6667, 0.2089], ["Si", 0.3333, 0.1667, 0.2089], ["Si", 0.5, 0.5, 0.2089], ["Si", 0.6667, 0.8333, 0.2089], ["Si", 0.5, 1.0, 0.2089], ["Si", 0.6667, 0.3333, 0.2089], ["Si", 0.8333, 0.6667, 0.2089], ["Si", 0.8333, 0.1667, 0.2089], ["C", 0.1667, 0.6667, 0.222], ["C", 0.3333, 0.0, 0.222], ["C", 0.1667, 0.1667, 0.222], ["C", 0.3333, 0.5, 0.222], ["C", 0.5, 0.8333, 0.222], ["C", 0.5, 0.3333, 0.222], ["C", 0.6667, 0.6667, 0.222], ["C", 0.8333, 0.0, 0.222], ["C", 0.6667, 0.1667, 0.222], ["C", 0.8333, 0.5, 0.222], ["C", 0.0, 0.8333, 0.222], ["C", 0.0, 0.3333, 0.222], ["H", 0.1667, 0.6667, 0.2441], ["H", 0.3333, 0.0, 0.2441], ["H", 0.1667, 0.1667, 0.2441], ["H", 0.3333, 0.5, 0.2441], ["H", 0.5, 0.8333, 0.2441], ["H", 0.5, 0.3333, 0.2441], ["H", 0.6667, 0.6667, 0.2441], ["H", 0.8333, 0.0, 0.2441], ["H", 0.6667, 0.1667, 0.2441], ["H", 0.8333, 0.5, 0.2441], ["H", 0.0, 0.8333, 0.2441], ["H", 0.0, 0.3333, 0.2441], ["O", 0.5713, 0.1886, 0.7909], ["Sr", 0.8377, 0.6874, 0.7908], ["Sr", 0.3012, 0.7913, 0.8754], ["O", 0.672, 0.3262, 0.9643], ["Ta", 0.9321, 0.1849, 0.812], ["O", 0.6818, 0.8334, 0.6037], ["O", 0.6621, 0.7991, 0.7982], ["O", 0.5821, 0.6751, 0.6652], ["N", 0.5928, 0.2411, 0.7319], ["Ta", 0.9835, 0.1416, 0.9394], ["N", 0.307, 0.2403, 0.7481], ["O", 0.1682, 0.841, 0.9648], ["N", 0.6659, 0.3364, 0.6041], ["O", 0.6023, 0.4877, 0.7675], ["Ta", 0.611, 0.1117, 0.7563], ["Ta", 0.1757, 0.5209, 0.9414], ["O", 0.9645, 0.29, 0.7246], ["Sr", 0.8388, 0.1374, 0.6813], ["O", 0.9094, 0.7205, 0.9071], ["N", 0.6053, 0.0742, 0.6583], ["N", 0.825, 0.1559, 0.6056], ["Sr", 0.3136, 0.3585, 0.8759], ["O", 0.4497, 0.3321, 0.9137], ["Sr", 0.8495, 0.8225, 0.6367], ["Ta", 0.4449, 0.4992, 0.6794], ["O", 0.6631, 0.4608, 0.6487], ["O", 0.9937, 0.0097, 0.9666], ["O", 0.2442, 0.0706, 0.7947], ["O", 0.0359, 0.1801, 0.6525], ["Sr", 0.8648, 0.5575, 0.865], ["O", 0.8522, 0.3549, 0.6493], ["Ta", 0.6991, 0.8296, 0.8359], ["O", 0.1721, 0.0123, 0.6539], ["O", 0.7453, 0.6946, 0.8469], ["O", 0.934, 0.6428, 0.6562], ["Ta", 0.0636, 0.7451, 0.9303], ["Sr", 0.0192, 0.957, 0.8861], ["N", 0.3522, 0.3332, 0.652], ["O", 0.6632, 0.3987, 0.8313], ["N", 0.8915, 0.0139, 0.8379], ["O", 0.4174, 0.5221, 0.8315], ["Sr", 0.5474, 0.7565, 0.7536], ["Sr", 0.2601, 0.8454, 0.793], ["N", 0.8482, 0.2719, 0.8355], ["Sr", 0.4944, 0.8062, 0.6337], ["O", 0.3255, 0.1893, 0.9668], ["Sr", 0.7752, 0.4385, 0.6908], ["Ta", 0.2713, 0.5342, 0.8133], ["O", 0.2303, 0.6612, 0.8327], ["O", 0.8496, 0.9935, 0.9151], ["O", 0.4471, 0.9297, 0.7591], ["Ta", 0.3393, 0.351, 0.9429], ["Ta", 0.8456, 0.5107, 0.6279], ["O", 0.3072, 0.6536, 0.6035], ["Sr", 0.1282, 0.4416, 0.6362], ["Sr", 0.6881, 0.5384, 0.9308], ["N", 0.3218, 0.6602, 0.9633], ["Ta", 0.8978, 0.1281, 0.7481], ["N", 0.7117, 0.0156, 0.7343], ["Sr", 0.7791, 0.1183, 0.8777], ["Sr", 0.4011, 0.116, 0.6785], ["O", 0.9616, 0.2934, 0.9188], ["Sr", 0.4362, 0.3201, 0.8058], ["Ta", 0.7578, 0.3319, 0.808], ["O", 0.7942, 0.4163, 0.9089], ["O", 0.9913, 0.5086, 0.6023], ["O", 0.4903, 0.9905, 0.9672], ["N", 0.4908, 0.497, 0.9639], ["O", 0.5095, 0.0095, 0.6024], ["O", 0.3008, 0.4811, 0.9173], ["N", 0.1295, 0.334, 0.8135], ["N", 0.8282, 0.1513, 0.964], ["Ta", 0.6763, 0.1671, 0.6232], ["O", 0.0265, 0.0044, 0.6034], ["O", 0.8965, 0.504, 0.7929], ["Ta", 0.1703, 0.152, 0.6318], ["O", 0.279, 0.5168, 0.6831], ["O", 0.1944, 0.9029, 0.9079], ["O", 0.1639, 0.3096, 0.6023], ["O", 0.8681, 0.6772, 0.9641], ["Ta", 0.7763, 0.2743, 0.9349], ["Ta", 0.4997, 0.3668, 0.7372], ["N", 0.9925, 0.0633, 0.7828], ["N", 0.1559, 0.3323, 0.9633], ["O", 0.0044, 0.4951, 0.9649], ["O", 0.0122, 0.0538, 0.7281], ["N", 0.8182, 0.1976, 0.7795], ["N", 0.3433, 0.1849, 0.6046], ["O", 0.0857, 0.855, 0.7587], ["O", 0.2143, 0.1368, 0.8514], ["O", 0.5243, 0.3764, 0.6961], ["O", 0.5769, 0.8651, 0.8591], ["Sr", 0.4018, 0.084, 0.9325], ["O", 0.1519, 0.1769, 0.9173], ["Ta", 0.1297, 0.048, 0.758], ["Ta", 0.093, 0.0213, 0.8227], ["Ta", 0.496, 0.3681, 0.6214], ["N", 0.509, 0.52, 0.6023], ["N", 0.1303, 0.6296, 0.9133], ["O", 0.3101, 0.6033, 0.7765], ["O", 0.4669, 0.5338, 0.7224], ["Sr", 0.2141, 0.4535, 0.7324], ["Sr", 0.6138, 0.8995, 0.9425], ["N", 0.0529, 0.8388, 0.8314], ["O", 0.8433, 0.6575, 0.6019], ["N", 0.6359, 0.1115, 0.9169]]}, "definitions": "The barrier for holes is the channel's valence edge less the insulator's, and that for electrons is the insulator's conduction edge less the channel's. By our own rule, the glass's valence edge passes over one filled level for every 20 anions, which in oxides usually puts it 0.2 to 0.7 eV under the highest, and with nitrogen can put it further. Its conduction edge passes over up to as many empty levels that are spread over fewer than ten atoms.", "run_times": ["r²SCAN and HSE06 on the channel's crystal (8 atoms): 8 s on 16 vCPUs (Intel Xeon).", "melt, quench and vibrations of the glass with PET-MAD, 6 runs (101 atoms): 1,736 to 1,939 s each on 4 vCPUs (AMD EPYC).", "r²SCAN relaxation of the glass in the DFT code, 6 runs (101 atoms): 140 to 644 s each on 16 vCPUs (AMD EPYC, Intel Xeon).", "levels of the glass in the DFT code, once with HSE06 and twice with dielectric-dependent PBE0, 6 runs (101 atoms): 223 to 635 s each on 16 vCPUs (AMD EPYC, Intel Xeon).", "melt and quench of the insulator on the channel with PET-MAD, 10 runs (274 atoms): 1,279 to 1,775 s each on 16 vCPUs (AMD EPYC).", "r²SCAN relaxation of the stack in the DFT code, 10 runs (370 atoms): 214 to 928 s each on 16 vCPUs (AMD EPYC, Intel Xeon)."]}